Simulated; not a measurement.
{"formula": "Cu2MnCl6", "space_group": "P2_1/c", "property": "relaxed structure and formation energy", "method": {"name": "r²SCAN+U (U = 1.7 eV on Mn)", "program": "dft", "known_error": "On oxides and halides with a U in our tests, it missed measured formation enthalpies by 0.03 eV per atom and volumes by 1% on average. Its competing phases and elements may have used any of our builds. Put on one zero, their energies agreed within 0.13 meV per atom in nine of ten, but about one magnetic run in fifty ended in another state."}, "notes": ["A learned potential took the relaxation's first steps, and DFT finished it. No distortion of lower symmetry was looked for, except any that an order of spins or orbitals brings, so the crystal may be unstable against one.", "The hull is built from a list of measured and predicted phases of these elements, in the same method. Most of those were relaxed by a learned potential and then loosely by DFT, which in a few left the potential's cell as it was.", "The energies of the metals with a U, and of O₂, F₂ and Cl₂, each have a shift that is fitted to measured formation enthalpies.", "A label such as Cl1 counts that element's sites, in the structure's order.", "The formation energy is relative to fcc Cu, Mn's fitted energy and Cl₂'s fitted energy.", "Our list of phases has no other structure of this formula, so none was compared.", "r²SCAN binds monovalent Cu in halides too weakly against divalent Cu and the metal, by 0.3 to 0.5 eV for each Cu atom in our tests against measurement. So it makes the real CuCl, CuBr and CuI unstable, and halides with less Cu too stable.", "r²SCAN+U can choose the wrong magnetic order, or give one to a crystal that really has none."], "caution": "Some of these results are doubtful; see the notes after them.", "structure": {"cell": {"a": 6.155, "b": 5.715, "c": 11.975, "beta": 113.7}, "sites": [["Cu", "4e", 0.3411, 0.0136, 0.8311], ["Mn", "2a", 0, 0, 0], ["Cl", "4e", 0.0475, 0.2425, 0.8431], ["Cl", "4e", 0.3152, 0.7662, -0.0215], ["Cl", "4e", 0.3643, 0.2325, 0.1808]], "relaxed_in": "r²SCAN+U (U = 1.7 eV on Mn)", "before_relaxation": {"source": "a calculated one from the Alexandria database", "space_group": "P2_1/c", "cell": {"a": 6.133, "b": 6.237, "c": 12.362, "beta": 112.37}, "sites": [["Cu", "4e", 0.4409, 0.1347, 0.841], ["Mn", "2a", 0, 0, 0], ["Cl", "4e", 0.0875, 0.1792, 0.8578], ["Cl", "4e", 0.2512, 0.7268, 0.0021], ["Cl", "4e", 0.3727, 0.1784, 0.1686]]}}, "values": {"formation_energy_eV_per_atom": -0.969, "energy_above_hull_meV_per_atom": 69, "band_gap_eV": 0.27, "gap_is_direct": false, "least_direct_gap_eV": 0.33, "density_g_per_cm3": 3.4, "volume_Å3_per_atom": 21.43, "magnetic_order": "antiferromagnetic", "kind_of_order_is_decided_in_this_method": true, "net_moment_μB_per_formula_unit": 0.0, "dimensions_of_bonding": 3, "is_polar": false, "nearest_neighbours_Å": {"Cu–Cl": 2.28, "Mn–Cl": 2.45}, "neighbours": {"Cu": "6 Cl (4 at 2.28 to 2.36 and 2 at 2.72 to 2.91 Å) [CuCl₆ octahedron, uneven bonds, angles 85 to 95°]", "Mn": "6 Cl (4 at 2.45 and 2 at 2.75 Å) [MnCl₆ octahedron, uneven bonds, angles 83 to 97°]", "Cl1": "2 Cu at 2.28 and 2.91 Å and 1 Mn at 2.45 Å", "Cl2": "2 Cu at 2.32 and 2.72 Å and 1 Mn at 2.45 Å", "Cl3": "2 Cu at 2.34 and 2.36 Å (134° apart) and 1 Mn at 2.75 Å"}, "shortest_distances_of_other_pairs_Å": {"Cu–Mn": 3.45, "Cu–Cu": 3.72}, "lowest_mixture_of_other_formulas": [{"formula": "CuCl2", "space_group": "C2/m", "share_of_atoms": 0.667, "formation_energy_eV_per_atom": -0.739, "structure_is_from": "the Materials Project"}, {"formula": "MnCl2", "space_group": "R-3m", "share_of_atoms": 0.333, "formation_energy_eV_per_atom": -1.637, "structure_is_from": "the Materials Project"}], "energy_above_that_mixture_meV_per_atom": 69}, "notes_on_the_results": {"notes": ["The crystal's relaxation moved far from the starting structure.", "Through its 6 Cl, Cu shares edges with 1 Cu and 2 Mn, and corners with 4 Cu (Cu–Cl–Cu 134 to 135°) and 2 Mn. Through its 6 Cl, Mn shares edges with 4 Cu, and corners with 4 Cu.", "Occupations of the d shells' natural orbitals, out of 1 for each spin, with U = 1.7 eV on Mn: Mn, majority 1.00 × 3, 0.99 × 2 and minority 0.13, 0.07, 0.03 × 2, 0.02.", "The electrons with a U may settle in several states, and this is the lowest that a search found in this cell.", "The band gap is indirect, from the zone-boundary point k = (0.5, 0, −0.5) to the zone-boundary point k = (0.5, 0.5, −0.5). The least direct gap lies at a point near k = (0.29, 0.33, −0.6). Here k is in the reciprocal axes of the conventional cell.", "The crystal has moments on Cu, which has no U, and in our tests on such compounds so narrow a gap in r²SCAN+U was typically a seventh of HSE06's."]}, "run_times": {"relaxation_and_ground_state": ["The learned potential PET-OMat, first guess at the structure, which DFT may not use (18 atoms): 8 s on 4 vCPUs (Intel Xeon).", "r²SCAN+U single point, 4 runs (18 atoms, spin-polarised): from 30 s (18 k-points, light settings) to 41 s (24 k-points) on 4 vCPUs (Intel Xeon), summing to 2.4 min.", "r²SCAN+U single point, 30 runs (spin-polarised): from 11 s (18 atoms, 48 k-points, light settings) to 48 s (18 atoms, 120 k-points) on 16 vCPUs (Intel Xeon), summing to 14 min.", "r²SCAN+U search for the lowest filling of the orbitals, 2 runs (18 atoms, 8 k-points, spin-polarised, light settings): 40 s to 2.4 min each on 4 vCPUs (Intel Xeon).", "r²SCAN+U relaxation, 4 runs (18 atoms, spin-polarised): from 39 s (60 k-points, 7 steps) to 2.2 min (96 k-points, 16 steps) on 16 vCPUs (Intel Xeon), summing to 4.4 min.", "r²SCAN+U single point (18 atoms, 48 k-points, spin-polarised, light settings): 3.1 min on 16 vCPUs (Intel Xeon).", "r²SCAN+U single point with band energies, 3 runs (18 atoms, 120 k-points, spin-polarised): from 37 s (bands at 34 k-points) to 47 s (bands at 85 k-points) on 16 vCPUs (Intel Xeon), summing to 2.0 min.", "Together these used 6.6 vCPU-hours."]}}